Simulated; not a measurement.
{"formula": "Ag2PdF4", "space_group": "I4/mmm", "property": "effective masses", "method": {"name": "r²SCAN without spin–orbit coupling or phonons, as the bare bands' conductivity masses, averaged over each edge's carriers at 300 K", "program": "The DFT code and BoltzTraP2 26.3.1"}, "notes": ["A carrier's mass is the harmonic mean over directions.", "The distance to the next band is the least at one k-point, among the states within 0.1 eV of the edge.", "Coordinates of k are in the reciprocal axes of the conventional cell.", "The remaining notes are on the crystal's structure and ground state.", "r²SCAN puts Cu's and Ag's filled d levels too high, so such a compound's gap is typically 1 to 2 eV too narrow, and can close."], "caution": "Some of these results are doubtful; see the notes after them.", "values": {"electron_mass_mₑ": 0.84, "electron_masses_by_direction_mₑ": {"in the ab plane": 0.75, "along c": 1.1}, "electron_density_of_states_mass_mₑ": 0.83, "effective_density_of_conduction_states_at_300_K_per_cm3": 1.9e+19, "conduction_bottom_at": "Γ", "distance_to_the_next_conduction_band_eV": 0.38, "hole_mass_mₑ": 3.5, "hole_masses_by_direction_mₑ": {"in the ab plane": 2.9, "along c": 6.6}, "hole_density_of_states_mass_mₑ": 6.1, "effective_density_of_valence_states_at_300_K_per_cm3": 3.8e+20, "valence_top_at": "zone-boundary point k = (0.5, 0.5, 0)", "distance_to_the_next_valence_band_eV": 0.01}, "structure": {"cell": {"a": 5.867, "c": 6.097}, "sites": [["Ag", "4d", 0, 0.5, 0.25], ["Pd", "2a", 0, 0, 0], ["F", "8h", 0.2377, 0.2377, 0]], "relaxed_in": "r²SCAN", "starting_structure": "a calculated one, made by putting other elements into a structure from the Materials Project or the Crystallography Open Database and relaxing it with the learned potential PET-OMat"}, "ground_state": {"method": "r²SCAN", "program": "dft", "energy_above_hull_meV_per_atom": 39, "magnetic_order": "none"}, "notes_on_the_results": {"notes": ["The gap of these bands, 1.94 eV, is well under HSE06's with spin–orbit coupling, 3.24, so their edges may be other states than the real ones, or have other shapes.", "The remaining notes are on the crystal's structure and ground state.", "The crystal's relaxation moved far from the starting structure.", "The crystal's relaxation began in space group Cmce with 14 atoms in the primitive cell, and ended within 0.03 Å of the higher symmetry of space group I4/mmm.", "The crystal lies 39 meV per atom above another structure of this formula, one built by analogy with a form of Ag₂NiF₄, in space group P2_1/c."], "on_the_method": {"known_error": "We have no test on bands as narrow as its holes', whose masses depend strongly on the functional, and whose real carriers often hop as small polarons."}}, "run_times": {"this_property": ["r²SCAN single point with band energies, 5 runs (7 atoms, 5×5×5 k-mesh): from 9 s (bands at 59 k-points) to 15 s (bands at 279 k-points) on 4 vCPUs (AMD EPYC), summing to 61 s.", "BoltzTraP2, band interpolation and Boltzmann transport (7 atoms, 10 bands, 556 irreducible k-points): 14 s on 4 vCPUs (Intel Xeon).", "Together these used 5.0 vCPU-minutes."]}}